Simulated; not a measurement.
{"series": "the step X–H + HF → X–F + H₂ (X is the site's own atom), at the dangling bonds in a stack of Si₂N₂O on Si(001)", "what_changes": "the site", "about": "These values are gathered from the members' own records, and the series may have further members that aren't given here. A pair of members is compared in the methods that have both. The methods disagree on it if two put it in opposite orders, each by more than any stated margin, and it's otherwise too close to tell if one is within that margin. Signs are counted likewise. A percentage is null where the mean size is within the margin. Agreement between methods doesn't show that they're right.", "quantities": [{"quantity": "the barrier from the start, in eV", "methods_and_checks": ["Plane-wave PAW DFT, with waves that fade out about a cutoff of 510 eV and end at 561, the one k-point (¼, ¼, ¼) and 0.01 eV of Gaussian smearing. A learned potential proposed each route, and r²SCAN and HSE06 each relaxed its ends and its elastic band, unless a member's note says otherwise. The other hybrids are single points on HSE06's path, and the other functionals on r²SCAN's. Each member has its own lowest route, so the partner atoms can differ, as well as what the series changes. A route has a start and an end. Each is this route's own local minimum, with the reactants or the products side by side, and their lowest form can lie well under it. A site alone was relaxed once from the clean stack's structure, with no search for lower forms. Against 10 measured activation energies of H₂'s reaction with dangling bonds and of the H's loss, with zero-point terms, HSE06 was 0.35 eV off on average (16% of their size). That missed our marks, but beat predicting no change between like cases. The others' mean misses were: HISS 0.36 eV (17%), r²SCAN 0.39 eV (18%). At the Si and Ge of a channel, its barriers counted from H₂ in the gas were on average 0.33 eV too low (21%), and its energies to free an H atom 0.48 eV too high (18%). Some of the measured barriers count from H₂ dissolved in the oxide, which could move that first error by 0.1 eV (6%) either way. Those are all in Si, SiGe, SiC or SiO₂, and no other material's, passivant's or step's energy was checked."], "members": [{"member": "a dangling bond on Si, backed by three Si (a centre of the Pb family), at H119, 0.8 Å into the Si from interface 1, Si(001) under Si₂N₂O", "note": "In HSE06 and r²SCAN the program warned that an end may lie above its minimum, which would make the barrier from it too low. In HSE06 the path passes a well of at least 0.20 eV, so it is more than one step, and only one of its tops was climbed. In HSE06 the path dips at least 0.20 eV under its start on that side of the top, so the barrier from that dip is higher.", "HSE06": 0.43, "HISS": 0.5, "r²SCAN": 0.33, "r²SCAN+rVV10": 0.34, "RPBE": 0.2}, {"member": "a dangling bond on Si, backed by three Si, at H120, 1.0 Å into the Si from interface 2, Si(001) under Si₂N₂O", "note": "In HSE06 and r²SCAN the step between the relaxed ends differs from its name, as O244–H247 also breaks.", "HSE06": 1.62, "HISS": 1.73, "r²SCAN": 1.55, "r²SCAN+rVV10": 1.55, "RPBE": 1.44}, {"member": "a dangling bond on Si, backed by two N and one O, at H176, 3.4 Å into the amorphous Si₂N₂O from interface 2, Si(001) under Si₂N₂O", "note": "In r²SCAN another route's start, with the reactants placed otherwise, lies 0.15 eV under this one's, so the barrier from there is that much higher.", "HSE06": 1.52, "HISS": 1.64, "r²SCAN": 1.41, "r²SCAN+rVV10": 1.39, "RPBE": 1.39}, {"member": "a dangling bond on Si, backed by two N and one O, at H178, 3.5 Å into the amorphous Si₂N₂O from interface 1, Si(001) under Si₂N₂O", "note": "In r²SCAN another route's end, with the products placed otherwise, lies 0.24 eV under this one's, so the barrier from there is that much higher.", "HSE06": 1.51, "HISS": 1.64, "r²SCAN": 1.42, "r²SCAN+rVV10": 1.42, "RPBE": 1.34}], "agreement": {"margin": 0.05, "all methods": {"on_each_member's_sign": {"agree": 4, "disagree": 0}, "on_each_pair's_order": {"agree": 4, "disagree": 0, "too_close_to_tell": 2}}, "HISS against HSE06": {"on_each_member's_sign": {"agree": 4, "disagree": 0}, "on_each_pair's_order": {"agree": 5, "disagree": 0, "too_close_to_tell": 1}, "mean_difference": 0.107, "mean_absolute_difference_as_percent_of_the_mean_size": 8.5, "mean_absolute_difference_in_changes_between_members_as_percent_of_their_mean_size": 5.3}, "r²SCAN against HSE06": {"on_each_member's_sign": {"agree": 4, "disagree": 0}, "on_each_pair's_order": {"agree": 5, "disagree": 0, "too_close_to_tell": 1}, "mean_difference": -0.0925, "mean_absolute_difference_as_percent_of_the_mean_size": 7.3, "mean_absolute_difference_in_changes_between_members_as_percent_of_their_mean_size": 3.6}, "r²SCAN+rVV10 against HSE06": {"on_each_member's_sign": {"agree": 4, "disagree": 0}, "on_each_pair's_order": {"agree": 5, "disagree": 0, "too_close_to_tell": 1}, "mean_difference": -0.095, "mean_absolute_difference_as_percent_of_the_mean_size": 7.5, "mean_absolute_difference_in_changes_between_members_as_percent_of_their_mean_size": 5.0}, "RPBE against HSE06": {"on_each_member's_sign": {"agree": 4, "disagree": 0}, "on_each_pair's_order": {"agree": 4, "disagree": 0, "too_close_to_tell": 2}, "mean_difference": -0.178, "mean_absolute_difference_as_percent_of_the_mean_size": 14.0, "mean_absolute_difference_in_changes_between_members_as_percent_of_their_mean_size": 8.7}}}, {"quantity": "the reverse barrier, in eV", "methods_and_checks": ["Plane-wave PAW DFT, with waves that fade out about a cutoff of 510 eV and end at 561, the one k-point (¼, ¼, ¼) and 0.01 eV of Gaussian smearing. A learned potential proposed each route, and r²SCAN and HSE06 each relaxed its ends and its elastic band, unless a member's note says otherwise. The other hybrids are single points on HSE06's path, and the other functionals on r²SCAN's. Each member has its own lowest route, so the partner atoms can differ, as well as what the series changes. A route has a start and an end. Each is this route's own local minimum, with the reactants or the products side by side, and their lowest form can lie well under it. A site alone was relaxed once from the clean stack's structure, with no search for lower forms. Against 10 measured activation energies of H₂'s reaction with dangling bonds and of the H's loss, with zero-point terms, HSE06 was 0.35 eV off on average (16% of their size). That missed our marks, but beat predicting no change between like cases. The others' mean misses were: HISS 0.36 eV (17%), r²SCAN 0.39 eV (18%). At the Si and Ge of a channel, its barriers counted from H₂ in the gas were on average 0.33 eV too low (21%), and its energies to free an H atom 0.48 eV too high (18%). Some of the measured barriers count from H₂ dissolved in the oxide, which could move that first error by 0.1 eV (6%) either way. Those are all in Si, SiGe, SiC or SiO₂, and no other material's, passivant's or step's energy was checked."], "members": [{"member": "a dangling bond on Si, backed by three Si (a centre of the Pb family), at H119, 0.8 Å into the Si from interface 1, Si(001) under Si₂N₂O", "note": "In HSE06 and r²SCAN the program warned that an end may lie above its minimum, which would make the barrier from it too low. In HSE06 the path passes a well of at least 0.20 eV, so it is more than one step, and only one of its tops was climbed. In HSE06 the path dips at least 0.20 eV under its start on that side of the top, so the barrier from that dip is higher.", "HSE06": 1.26, "HISS": 1.41, "r²SCAN": 1.24, "r²SCAN+rVV10": 1.24, "RPBE": 1.02}, {"member": "a dangling bond on Si, backed by three Si, at H120, 1.0 Å into the Si from interface 2, Si(001) under Si₂N₂O", "note": "In HSE06 and r²SCAN the step between the relaxed ends differs from its name, as O244–H247 also breaks.", "HSE06": 2.1, "HISS": 2.26, "r²SCAN": 2.1, "r²SCAN+rVV10": 2.09, "RPBE": 1.96}, {"member": "a dangling bond on Si, backed by two N and one O, at H176, 3.4 Å into the amorphous Si₂N₂O from interface 2, Si(001) under Si₂N₂O", "note": "In r²SCAN another route's start, with the reactants placed otherwise, lies 0.15 eV under this one's, so the barrier from there is that much higher.", "HSE06": 2.25, "HISS": 2.45, "r²SCAN": 2.21, "r²SCAN+rVV10": 2.18, "RPBE": 2.02}, {"member": "a dangling bond on Si, backed by two N and one O, at H178, 3.5 Å into the amorphous Si₂N₂O from interface 1, Si(001) under Si₂N₂O", "note": "In r²SCAN another route's end, with the products placed otherwise, lies 0.24 eV under this one's, so the barrier from there is that much higher.", "HSE06": 1.88, "HISS": 2.06, "r²SCAN": 1.85, "r²SCAN+rVV10": 1.83, "RPBE": 1.68}], "agreement": {"margin": 0.05, "all methods": {"on_each_member's_sign": {"agree": 4, "disagree": 0}, "on_each_pair's_order": {"agree": 6, "disagree": 0}}, "HISS against HSE06": {"on_each_member's_sign": {"agree": 4, "disagree": 0}, "on_each_pair's_order": {"agree": 6, "disagree": 0}, "mean_difference": 0.172, "mean_absolute_difference_as_percent_of_the_mean_size": 9.2, "mean_absolute_difference_in_changes_between_members_as_percent_of_their_mean_size": 5.3}, "r²SCAN against HSE06": {"on_each_member's_sign": {"agree": 4, "disagree": 0}, "on_each_pair's_order": {"agree": 6, "disagree": 0}, "mean_difference": -0.0225, "mean_absolute_difference_as_percent_of_the_mean_size": 1.2, "mean_absolute_difference_in_changes_between_members_as_percent_of_their_mean_size": 4.1}, "r²SCAN+rVV10 against HSE06": {"on_each_member's_sign": {"agree": 4, "disagree": 0}, "on_each_pair's_order": {"agree": 6, "disagree": 0}, "mean_difference": -0.0375, "mean_absolute_difference_as_percent_of_the_mean_size": 2.0, "mean_absolute_difference_in_changes_between_members_as_percent_of_their_mean_size": 6.6}, "RPBE against HSE06": {"on_each_member's_sign": {"agree": 4, "disagree": 0}, "on_each_pair's_order": {"agree": 6, "disagree": 0}, "mean_difference": -0.203, "mean_absolute_difference_as_percent_of_the_mean_size": 10.8, "mean_absolute_difference_in_changes_between_members_as_percent_of_their_mean_size": 10.3}}}, {"quantity": "the reaction energy, in eV", "methods_and_checks": ["Plane-wave PAW DFT, with waves that fade out about a cutoff of 510 eV and end at 561, the one k-point (¼, ¼, ¼) and 0.01 eV of Gaussian smearing. A learned potential proposed each route, and r²SCAN and HSE06 each relaxed its ends and its elastic band, unless a member's note says otherwise. The other hybrids are single points on HSE06's path, and the other functionals on r²SCAN's. Each member has its own lowest route, so the partner atoms can differ, as well as what the series changes. A route has a start and an end. Each is this route's own local minimum, with the reactants or the products side by side, and their lowest form can lie well under it. A site alone was relaxed once from the clean stack's structure, with no search for lower forms. Against 10 measured activation energies of H₂'s reaction with dangling bonds and of the H's loss, with zero-point terms, HSE06 was 0.35 eV off on average (16% of their size). That missed our marks, but beat predicting no change between like cases. The others' mean misses were: HISS 0.36 eV (17%), r²SCAN 0.39 eV (18%). At the Si and Ge of a channel, its barriers counted from H₂ in the gas were on average 0.33 eV too low (21%), and its energies to free an H atom 0.48 eV too high (18%). Some of the measured barriers count from H₂ dissolved in the oxide, which could move that first error by 0.1 eV (6%) either way. Those are all in Si, SiGe, SiC or SiO₂, and no other material's, passivant's or step's energy was checked."], "members": [{"member": "a dangling bond on Si, backed by three Si (a centre of the Pb family), at H119, 0.8 Å into the Si from interface 1, Si(001) under Si₂N₂O", "note": "In HSE06 and r²SCAN the program warned that an end may lie above its minimum, which would make the barrier from it too low. In HSE06 the path passes a well of at least 0.20 eV, so it is more than one step, and only one of its tops was climbed. In HSE06 the path dips at least 0.20 eV under its start on that side of the top, so the barrier from that dip is higher.", "HSE06": -0.83, "HISS": -0.9, "r²SCAN": -0.91, "r²SCAN+rVV10": -0.9, "RPBE": -0.82}, {"member": "a dangling bond on Si, backed by three Si, at H120, 1.0 Å into the Si from interface 2, Si(001) under Si₂N₂O", "note": "In HSE06 and r²SCAN the step between the relaxed ends differs from its name, as O244–H247 also breaks.", "HSE06": -0.48, "HISS": -0.54, "r²SCAN": -0.56, "r²SCAN+rVV10": -0.54, "RPBE": -0.53}, {"member": "a dangling bond on Si, backed by two N and one O, at H176, 3.4 Å into the amorphous Si₂N₂O from interface 2, Si(001) under Si₂N₂O", "note": "In r²SCAN another route's start, with the reactants placed otherwise, lies 0.15 eV under this one's, so the barrier from there is that much higher.", "HSE06": -0.72, "HISS": -0.8, "r²SCAN": -0.8, "r²SCAN+rVV10": -0.79, "RPBE": -0.63}, {"member": "a dangling bond on Si, backed by two N and one O, at H178, 3.5 Å into the amorphous Si₂N₂O from interface 1, Si(001) under Si₂N₂O", "note": "In r²SCAN another route's end, with the products placed otherwise, lies 0.24 eV under this one's, so the barrier from there is that much higher.", "HSE06": -0.38, "HISS": -0.42, "r²SCAN": -0.43, "r²SCAN+rVV10": -0.41, "RPBE": -0.34}], "agreement": {"margin": 0.05, "all methods": {"on_each_member's_sign": {"agree": 4, "disagree": 0}, "on_each_pair's_order": {"agree": 6, "disagree": 0}}, "HISS against HSE06": {"on_each_member's_sign": {"agree": 4, "disagree": 0}, "on_each_pair's_order": {"agree": 6, "disagree": 0}, "mean_difference": -0.0625, "mean_absolute_difference_as_percent_of_the_mean_size": 10.4, "mean_absolute_difference_in_changes_between_members_as_percent_of_their_mean_size": 8.2}, "r²SCAN against HSE06": {"on_each_member's_sign": {"agree": 4, "disagree": 0}, "on_each_pair's_order": {"agree": 6, "disagree": 0}, "mean_difference": -0.0725, "mean_absolute_difference_as_percent_of_the_mean_size": 12.0, "mean_absolute_difference_in_changes_between_members_as_percent_of_their_mean_size": 5.7}, "r²SCAN+rVV10 against HSE06": {"on_each_member's_sign": {"agree": 4, "disagree": 0}, "on_each_pair's_order": {"agree": 6, "disagree": 0}, "mean_difference": -0.0575, "mean_absolute_difference_as_percent_of_the_mean_size": 9.5, "mean_absolute_difference_in_changes_between_members_as_percent_of_their_mean_size": 8.2}, "RPBE against HSE06": {"on_each_member's_sign": {"agree": 4, "disagree": 0}, "on_each_pair's_order": {"agree": 6, "disagree": 0}, "mean_difference": 0.0225, "mean_absolute_difference_as_percent_of_the_mean_size": 7.9, "mean_absolute_difference_in_changes_between_members_as_percent_of_their_mean_size": 28.3}}}, {"quantity": "the top's height over the separated reactants, with the site neutral, any molecule in the gas and any carrier at the band edge of Si, in eV", "methods_and_checks": ["Plane-wave PAW DFT, with waves that fade out about a cutoff of 510 eV and end at 561, the one k-point (¼, ¼, ¼) and 0.01 eV of Gaussian smearing. A learned potential proposed each route, and r²SCAN and HSE06 each relaxed its ends and its elastic band, unless a member's note says otherwise. The other hybrids are single points on HSE06's path, and the other functionals on r²SCAN's. Each member has its own lowest route, so the partner atoms can differ, as well as what the series changes. A route has a start and an end. Each is this route's own local minimum, with the reactants or the products side by side, and their lowest form can lie well under it. A site alone was relaxed once from the clean stack's structure, with no search for lower forms. Against 10 measured activation energies of H₂'s reaction with dangling bonds and of the H's loss, with zero-point terms, HSE06 was 0.35 eV off on average (16% of their size). That missed our marks, but beat predicting no change between like cases. The others' mean misses were: HISS 0.36 eV (17%), r²SCAN 0.39 eV (18%). At the Si and Ge of a channel, its barriers counted from H₂ in the gas were on average 0.33 eV too low (21%), and its energies to free an H atom 0.48 eV too high (18%). Some of the measured barriers count from H₂ dissolved in the oxide, which could move that first error by 0.1 eV (6%) either way. Those are all in Si, SiGe, SiC or SiO₂, and no other material's, passivant's or step's energy was checked."], "members": [{"member": "a dangling bond on Si, backed by three Si (a centre of the Pb family), at H119, 0.8 Å into the Si from interface 1, Si(001) under Si₂N₂O", "note": "In HSE06 and r²SCAN the program warned that an end may lie above its minimum, which would make the barrier from it too low. In HSE06 the path passes a well of at least 0.20 eV, so it is more than one step, and only one of its tops was climbed. In HSE06 the path dips at least 0.20 eV under its start on that side of the top, so the barrier from that dip is higher.", "HSE06": 1.21, "HISS": 1.25, "r²SCAN": 0.91, "r²SCAN+rVV10": 0.74, "RPBE": 1.41}, {"member": "a dangling bond on Si, backed by three Si, at H120, 1.0 Å into the Si from interface 2, Si(001) under Si₂N₂O", "note": "In HSE06 and r²SCAN the step between the relaxed ends differs from its name, as O244–H247 also breaks.", "HSE06": 2.26, "HISS": 2.36, "r²SCAN": 2.0, "r²SCAN+rVV10": 1.83, "RPBE": 2.52}, {"member": "a dangling bond on Si, backed by two N and one O, at H176, 3.4 Å into the amorphous Si₂N₂O from interface 2, Si(001) under Si₂N₂O", "note": "In r²SCAN another route's start, with the reactants placed otherwise, lies 0.15 eV under this one's, so the barrier from there is that much higher.", "HSE06": 1.83, "HISS": 1.9, "r²SCAN": 1.48, "r²SCAN+rVV10": 1.28, "RPBE": 2.1}, {"member": "a dangling bond on Si, backed by two N and one O, at H178, 3.5 Å into the amorphous Si₂N₂O from interface 1, Si(001) under Si₂N₂O", "note": "In r²SCAN another route's end, with the products placed otherwise, lies 0.24 eV under this one's, so the barrier from there is that much higher.", "HSE06": 1.64, "HISS": 1.68, "r²SCAN": 1.33, "r²SCAN+rVV10": 1.14, "RPBE": 1.9}], "agreement": {"margin": 0.05, "all methods": {"on_each_member's_sign": {"agree": 4, "disagree": 0}, "on_each_pair's_order": {"agree": 6, "disagree": 0}}, "HISS against HSE06": {"on_each_member's_sign": {"agree": 4, "disagree": 0}, "on_each_pair's_order": {"agree": 6, "disagree": 0}, "mean_difference": 0.0625, "mean_absolute_difference_as_percent_of_the_mean_size": 3.6, "mean_absolute_difference_in_changes_between_members_as_percent_of_their_mean_size": 6.3}, "r²SCAN against HSE06": {"on_each_member's_sign": {"agree": 4, "disagree": 0}, "on_each_pair's_order": {"agree": 6, "disagree": 0}, "mean_difference": -0.305, "mean_absolute_difference_as_percent_of_the_mean_size": 17.6, "mean_absolute_difference_in_changes_between_members_as_percent_of_their_mean_size": 8.4}, "r²SCAN+rVV10 against HSE06": {"on_each_member's_sign": {"agree": 4, "disagree": 0}, "on_each_pair's_order": {"agree": 6, "disagree": 0}, "mean_difference": -0.487, "mean_absolute_difference_as_percent_of_the_mean_size": 28.1, "mean_absolute_difference_in_changes_between_members_as_percent_of_their_mean_size": 11.7}, "RPBE against HSE06": {"on_each_member's_sign": {"agree": 4, "disagree": 0}, "on_each_pair's_order": {"agree": 6, "disagree": 0}, "mean_difference": 0.248, "mean_absolute_difference_as_percent_of_the_mean_size": 14.3, "mean_absolute_difference_in_changes_between_members_as_percent_of_their_mean_size": 6.3}}}, {"quantity": "the reaction energy between the separated reactants and products, in eV", "methods_and_checks": ["Plane-wave PAW DFT, with waves that fade out about a cutoff of 510 eV and end at 561, the one k-point (¼, ¼, ¼) and 0.01 eV of Gaussian smearing. A learned potential proposed each route, and r²SCAN and HSE06 each relaxed its ends and its elastic band, unless a member's note says otherwise. The other hybrids are single points on HSE06's path, and the other functionals on r²SCAN's. Each member has its own lowest route, so the partner atoms can differ, as well as what the series changes. A route has a start and an end. Each is this route's own local minimum, with the reactants or the products side by side, and their lowest form can lie well under it. A site alone was relaxed once from the clean stack's structure, with no search for lower forms. Against 10 measured activation energies of H₂'s reaction with dangling bonds and of the H's loss, with zero-point terms, HSE06 was 0.35 eV off on average (16% of their size). That missed our marks, but beat predicting no change between like cases. The others' mean misses were: HISS 0.36 eV (17%), r²SCAN 0.39 eV (18%). At the Si and Ge of a channel, its barriers counted from H₂ in the gas were on average 0.33 eV too low (21%), and its energies to free an H atom 0.48 eV too high (18%). Some of the measured barriers count from H₂ dissolved in the oxide, which could move that first error by 0.1 eV (6%) either way. Those are all in Si, SiGe, SiC or SiO₂, and no other material's, passivant's or step's energy was checked."], "members": [{"member": "a dangling bond on Si, backed by three Si (a centre of the Pb family), at H119, 0.8 Å into the Si from interface 1, Si(001) under Si₂N₂O", "note": "In HSE06 and r²SCAN the program warned that an end may lie above its minimum, which would make the barrier from it too low. In HSE06 the path passes a well of at least 0.20 eV, so it is more than one step, and only one of its tops was climbed. In HSE06 the path dips at least 0.20 eV under its start on that side of the top, so the barrier from that dip is higher.", "HSE06": -0.69, "HISS": -0.74, "r²SCAN": -0.94, "r²SCAN+rVV10": -1.0, "RPBE": -0.61}, {"member": "a dangling bond on Si, backed by three Si, at H120, 1.0 Å into the Si from interface 2, Si(001) under Si₂N₂O", "note": "In HSE06 and r²SCAN the step between the relaxed ends differs from its name, as O244–H247 also breaks.", "HSE06": -0.63, "HISS": -0.67, "r²SCAN": -0.86, "r²SCAN+rVV10": -0.91, "RPBE": -0.54}, {"member": "a dangling bond on Si, backed by two N and one O, at H176, 3.4 Å into the amorphous Si₂N₂O from interface 2, Si(001) under Si₂N₂O", "note": "In r²SCAN another route's start, with the reactants placed otherwise, lies 0.15 eV under this one's, so the barrier from there is that much higher.", "HSE06": -0.73, "HISS": -0.81, "r²SCAN": -0.99, "r²SCAN+rVV10": -1.06, "RPBE": -0.53}, {"member": "a dangling bond on Si, backed by two N and one O, at H178, 3.5 Å into the amorphous Si₂N₂O from interface 1, Si(001) under Si₂N₂O", "note": "In r²SCAN another route's end, with the products placed otherwise, lies 0.24 eV under this one's, so the barrier from there is that much higher.", "HSE06": -1.1, "HISS": -1.16, "r²SCAN": -1.33, "r²SCAN+rVV10": -1.39, "RPBE": -0.95}], "agreement": {"margin": 0.05, "all methods": {"on_each_member's_sign": {"agree": 4, "disagree": 0}, "on_each_pair's_order": {"agree": 4, "disagree": 1, "too_close_to_tell": 1}}, "HISS against HSE06": {"on_each_member's_sign": {"agree": 4, "disagree": 0}, "on_each_pair's_order": {"agree": 5, "disagree": 0, "too_close_to_tell": 1}, "mean_difference": -0.0575, "mean_absolute_difference_as_percent_of_the_mean_size": 7.3, "mean_absolute_difference_in_changes_between_members_as_percent_of_their_mean_size": 9.0}, "r²SCAN against HSE06": {"on_each_member's_sign": {"agree": 4, "disagree": 0}, "on_each_pair's_order": {"agree": 5, "disagree": 0, "too_close_to_tell": 1}, "mean_difference": -0.242, "mean_absolute_difference_as_percent_of_the_mean_size": 30.8, "mean_absolute_difference_in_changes_between_members_as_percent_of_their_mean_size": 7.6}, "r²SCAN+rVV10 against HSE06": {"on_each_member's_sign": {"agree": 4, "disagree": 0}, "on_each_pair's_order": {"agree": 5, "disagree": 0, "too_close_to_tell": 1}, "mean_difference": -0.302, "mean_absolute_difference_as_percent_of_the_mean_size": 38.4, "mean_absolute_difference_in_changes_between_members_as_percent_of_their_mean_size": 11.7}, "RPBE against HSE06": {"on_each_member's_sign": {"agree": 4, "disagree": 0}, "on_each_pair's_order": {"agree": 4, "disagree": 0, "too_close_to_tell": 2}, "mean_difference": 0.13, "mean_absolute_difference_as_percent_of_the_mean_size": 16.5, "mean_absolute_difference_in_changes_between_members_as_percent_of_their_mean_size": 29.0}}}]}